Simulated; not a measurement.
{"material": "amorphous SiO₂/largely crystalline HfO₂ with an oxide layer of 75% Ta and 25% B", "family": "dipole layers between amorphous silica and largely crystalline hafnia", "design": {"dopant": "Ta", "codopant": "B", "share": 25}, "added_cations_1e14_per_cm2": {"B": 1.81, "Ta": 5.44}, "method": "Learned potentials made this structure. NEP89 quenched the two films, and PET-MAD relaxed them, and then, with every mass set to 25 u, melted the middle of the stack at 5000 K, held it at 3200 K for 4.5 ps, cooled it to 1400 K in 9 ps and then to 100 K, and relaxed it. r²SCAN at 500 eV (PAW, Γ point, dipole correction) then relaxed it for up to 12 steps, towards 0.12 eV/Å. Atoms tagged 0 stayed where the potentials put them, and those tagged 2 moved as one body. The undoped stacks' and crystalline oxides' values were calculated beforehand in the DFT code, with the same PAW files. A threshold shift is the vacuum step of a blank, which is the same stack with a layer of HfO₂, less this stack's.", "check_against_measurements": "This method missed its check: for six elements, differences between mean shifts were 0.32 V off, where 0.25 was allowed and predicting no change gives 0.44. That supports a large change's direction, and not its size. The other quantities are unchecked.", "limits": "There is no silicon channel, gate metal or fixed charge, and the layer was put at the interface by hand. The potentials have no explicit long-range electrostatics. PET-MAD's energies favour large dipoles more than r²SCAN's do, so it probably exaggerates differences between layers. The slab's free faces can set its gap. The melt's height is fixed by an assumed volume for each oxide, which the added thickness mostly repeats.", "note": "This is one small glass. Its step scatters from glass to glass by 0.6 to 1.2 V, depending on the layer, so only the mean of many is a prediction. A state's shares are as the DFT code divides it among the atoms, and another division would give other shares.", "zero_of_the_shifts": "The blank only adds HfO₂ to HfO₂, which should shift nothing, yet its vacuum step lies 0.26 ± 0.05 V from that of the stack with no layer, for an unknown cause. So the zero of these shifts is unsure by about that much, and those from the blank were mostly more negative than the measured ones. This layer's mean shift is negative from the blank and positive from the stack with no layer, so the calculation doesn't show which way it moves a threshold.", "threshold_shift_of_all_cells_V": {"mean": -0.189, "standard_error": 0.071, "cells": 127, "mean_from_the_stack_with_no_layer": 0.075}, "r2SCAN": {"vacuum_step_hafnia_less_silica_eV": -1.205, "slab_gap_eV": 3.673, "highest_filled_state_shares": {"Si": 0.0, "O": 0.95, "Hf": 0.05, "B": 0.0, "Ta": 0.0}, "lowest_empty_state_shares": {"Si": 0.01, "O": 0.35, "Hf": 0.02, "B": 0.0, "Ta": 0.62}, "threshold_shift_V": -0.274, "largest_force_left_eV_per_angstrom": 0.194, "dopants": {"B": {"effective_coordination_number": 3.43, "oxygen_bond_angstrom": 1.435, "share_of_its_oxygens_on_Si": 0.0, "share_of_its_oxygens_on_Hf": 0.86}, "Ta": {"effective_coordination_number": 4.45, "oxygen_bond_angstrom": 1.901, "share_of_its_oxygens_on_Si": 0.29, "share_of_its_oxygens_on_Hf": 0.46}}, "Si_O_Si_bridges": 43, "oxygens_on_one_Si": 10, "O_O_bonds": 0}, "structure_from_the_learned_potentials": {"cell_angstrom": [10.5, 10.5, 30.0], "elements": "Si O Si O O O O O O Si O O Si O O O Si O O O Si O O O Si O O O O O Si O Si Si Si Si Si Si O O O O O Si Si O O O Si O O Si O Si Si O O Si O Si O O O O Si O O O O O Si O O Hf O O O O O O O O Hf Hf O Hf O O Hf O O O O O O O O O Hf Hf Hf Hf Hf Hf Hf O Hf O O O O O Hf Hf Hf Hf O O O Hf O O O Hf O O O Hf O O O O O Hf Hf O O O O Hf O Hf O O O O O B O Ta O O O O O Ta B O O Ta Ta Ta O O O O O O O Ta", "tags": "00101001100001000111111100000101000011100011011011010110011001000110111021122122111211212121211222121211122111121121221122221122221212211212122111111111111111111111111111", "positions_angstrom": [[4.132, 8.754, 6.16], [2.688, 8.373, 5.459], [9.686, 9.607, 13.551], [7.721, 10.191, 6.522], [5.572, 7.455, 11.213], [3.812, 10.216, 6.768], [1.936, 1.716, 6.279], [4.017, 2.832, 10.472], [2.297, 9.643, 12.361], [5.612, 3.394, 6.872], [0.353, 2.418, 8.369], [10.269, 0.332, 6.875], [8.254, 7.881, 8.696], [9.257, 2.769, 10.553], [8.756, 3.938, 8.131], [3.432, 5.638, 8.579], [9.342, 2.672, 8.962], [10.436, 0.167, 12.544], [1.264, 7.127, 12.236], [4.181, 0.152, 10.564], [2.532, 8.084, 12.033], [5.755, 4.917, 10.702], [7.93, 3.826, 12.441], [1.327, 6.008, 9.941], [0.407, 1.832, 6.83], [3.043, 1.366, 8.548], [9.001, 9.326, 8.679], [4.945, 4.82, 6.449], [0.233, 7.231, 5.78], [9.221, 8.378, 12.545], [9.237, 6.753, 6.219], [3.039, 7.882, 10.428], [8.638, 3.799, 6.504], [2.546, 6.866, 9.204], [3.883, 5.871, 7.024], [1.753, 7.31, 6.306], [0.85, 5.748, 11.464], [5.924, 6.029, 11.864], [1.832, 1.229, 10.854], [9.83, 2.774, 6.003], [2.514, 5.866, 6.128], [5.71, 3.415, 8.477], [7.962, 1.215, 12.35], [7.107, 0.435, 13.472], [7.04, 8.724, 6.302], [5.097, 5.533, 13.149], [8.282, 10.126, 14.243], [8.46, 1.379, 8.484], [5.469, 3.447, 10.065], [6.804, 9.81, 10.04], [4.424, 7.41, 7.048], [8.698, 7.109, 11.726], [5.634, 8.903, 5.498], [3.878, 6.191, 14.014], [7.944, 2.552, 11.486], [9.16, 6.843, 7.842], [8.917, 5.226, 5.791], [3.27, 1.416, 10.123], [8.205, 7.343, 10.22], [3.354, 1.25, 6.98], [6.888, 8.104, 7.824], [9.727, 5.833, 11.765], [7.098, 3.296, 6.207], [4.581, 2.198, 6.468], [8.854, 0.055, 7.634], [0.091, 9.444, 14.86], [6.586, 2.452, 10.643], [1.863, 7.658, 7.926], [7.459, 6.335, 12.536], [3.576, 7.546, 13.131], [1.478, 0.565, 12.291], [8.114, 7.74, 5.556], [9.148, 1.598, 24.487], [6.34, 2.745, 15.818], [7.92, 5.446, 20.892], [6.34, 1.596, 24.537], [9.149, 5.1, 24.485], [0.467, 5.97, 20.176], [1.41, 3.347, 22.726], [3.905, 8.596, 24.488], [6.082, 5.483, 17.39], [2.832, 5.081, 20.775], [1.506, 9.618, 19.597], [10.444, 10.345, 24.114], [7.25, 4.316, 14.957], [6.99, 1.373, 18.821], [3.9, 1.603, 24.483], [5.344, 8.614, 21.028], [7.777, 1.597, 23.014], [3.433, 10.278, 18.822], [3.941, 6.846, 22.528], [3.322, 0.648, 16.639], [9.155, 8.598, 24.488], [7.821, 1.95, 16.874], [5.292, 4.946, 20.221], [3.897, 5.1, 24.489], [6.338, 5.096, 24.538], [3.934, 3.354, 22.528], [7.006, 5.09, 19.117], [5.194, 6.847, 24.114], [1.668, 5.219, 18.913], [2.528, 5.098, 23.012], [3.977, 3.282, 20.438], [9.299, 6.873, 20.424], [4.852, 7.058, 17.301], [6.66, 3.347, 22.725], [10.446, 6.847, 24.11], [4.484, 9.053, 17.066], [10.364, 8.622, 20.258], [7.878, 1.334, 20.759], [7.776, 8.567, 20.661], [9.186, 3.346, 22.531], [4.295, 6.845, 20.479], [10.008, 10.05, 16.728], [7.776, 5.097, 23.014], [4.509, 0.019, 20.538], [9.188, 10.346, 22.53], [1.09, 5.098, 24.535], [6.194, 9.964, 19.363], [9.185, 10.378, 20.389], [1.089, 1.596, 24.541], [6.346, 8.598, 24.54], [6.663, 10.346, 22.722], [5.189, 3.347, 24.112], [1.022, 9.427, 17.717], [9.043, 8.257, 16.848], [6.664, 6.848, 22.727], [5.196, 10.345, 24.112], [1.413, 10.348, 22.726], [3.939, 10.344, 22.531], [2.803, 8.557, 20.829], [9.189, 6.848, 22.528], [0.408, 3.671, 18.623], [2.532, 8.598, 23.014], [2.526, 1.598, 23.015], [5.398, 1.849, 20.157], [5.357, 2.085, 17.548], [1.416, 6.849, 22.72], [10.193, 3.788, 14.111], [10.44, 3.346, 24.114], [7.942, 3.317, 18.879], [7.781, 8.597, 23.015], [1.096, 8.596, 24.537], [2.996, 1.542, 20.917], [6.017, 7.42, 19.205], [4.265, 6.627, 15.492], [3.404, 6.6, 18.615], [6.409, 8.645, 20.029], [2.673, 5.104, 14.093], [8.61, 4.85, 13.905], [10.387, 1.56, 16.732], [6.276, 1.395, 14.43], [8.682, 0.148, 18.444], [0.806, 6.287, 17.32], [9.245, 6.398, 14.821], [5.499, 9.381, 11.066], [3.777, 10.113, 17.454], [3.124, 3.523, 18.501], [9.293, 4.45, 16.536], [1.548, 3.566, 13.908], [9.56, 6.488, 16.778], [3.424, 2.544, 16.847], [1.329, 4.352, 12.079], [6.06, 9.907, 12.778], [1.893, 1.781, 13.331], [1.926, 3.113, 15.766], [8.661, 6.24, 18.511], [0.452, 0.662, 20.073], [4.443, 3.41, 15.591], [9.518, 2.965, 17.591]]}, "structure_after_r2SCAN": {"cell_angstrom": [10.5, 10.5, 30.0], "elements": "Si O Si O O O O O O Si O O Si O O O Si O O O Si O O O Si O O O O O Si O Si Si Si Si Si Si O O O O O Si Si O O O Si O O Si O Si Si O O Si O Si O O O O Si O O O O O Si O O Hf O O O O O O O O Hf Hf O Hf O O Hf O O O O O O O O O Hf Hf Hf Hf Hf Hf Hf O Hf O O O O O Hf Hf Hf Hf O O O Hf O O O Hf O O O Hf O O O O O Hf Hf O O O O Hf O Hf O O O O O B O Ta O O O O O Ta B O O Ta Ta Ta O O O O O O O Ta", "tags": "00101001100001000111111100000101000011100011011011010110011001000110111021122122111211212121211222121211122111121121221122221122221212211212122111111111111111111111111111", "positions_angstrom": [[4.132, 8.754, 6.16], [2.688, 8.373, 5.459], [9.693, 9.555, 13.485], [7.721, 10.191, 6.522], [5.569, 7.518, 11.245], [3.812, 10.216, 6.768], [1.936, 1.716, 6.279], [4.045, 2.868, 10.471], [2.403, 9.654, 12.343], [5.612, 3.394, 6.872], [0.353, 2.418, 8.369], [10.269, 0.332, 6.875], [8.254, 7.881, 8.696], [9.288, 2.803, 10.544], [8.756, 3.938, 8.131], [3.432, 5.638, 8.579], [9.342, 2.672, 8.962], [10.521, 0.095, 12.529], [1.231, 7.189, 12.2], [4.269, 0.214, 10.559], [2.545, 8.084, 12.01], [5.822, 4.984, 10.574], [7.99, 3.784, 12.505], [1.33, 6.01, 9.937], [0.407, 1.832, 6.83], [3.043, 1.366, 8.548], [9.001, 9.326, 8.679], [4.945, 4.82, 6.449], [0.233, 7.231, 5.78], [9.109, 8.384, 12.496], [9.237, 6.753, 6.219], [3.052, 7.875, 10.414], [8.638, 3.799, 6.504], [2.546, 6.866, 9.204], [3.883, 5.871, 7.024], [1.753, 7.31, 6.306], [0.846, 5.775, 11.462], [5.918, 6.044, 11.787], [1.882, 1.238, 10.855], [9.83, 2.774, 6.003], [2.514, 5.866, 6.128], [5.71, 3.415, 8.477], [8.068, 1.171, 12.272], [7.202, 0.563, 13.495], [7.04, 8.724, 6.302], [4.966, 5.436, 12.928], [8.379, 10.222, 14.274], [8.46, 1.379, 8.484], [5.5, 3.478, 10.059], [6.898, 9.82, 10.191], [4.424, 7.41, 7.048], [8.657, 7.062, 11.709], [5.634, 8.903, 5.498], [3.876, 6.126, 13.913], [7.994, 2.558, 11.491], [9.16, 6.843, 7.842], [8.917, 5.226, 5.791], [3.314, 1.446, 10.119], [8.178, 7.308, 10.197], [3.354, 1.25, 6.98], [6.888, 8.104, 7.824], [9.728, 5.834, 11.733], [7.098, 3.296, 6.207], [4.581, 2.198, 6.468], [8.854, 0.055, 7.634], [0.083, 9.2, 14.769], [6.617, 2.506, 10.676], [1.863, 7.658, 7.926], [7.421, 6.29, 12.503], [3.547, 7.523, 13.132], [1.55, 0.551, 12.285], [8.114, 7.74, 5.556], [8.975, 1.357, 24.324], [6.14, 2.978, 15.802], [7.762, 5.218, 20.75], [6.166, 1.354, 24.374], [8.976, 4.859, 24.322], [0.282, 5.666, 20.042], [1.236, 3.106, 22.562], [3.731, 8.355, 24.325], [5.823, 4.981, 17.263], [2.655, 4.847, 20.619], [1.344, 9.428, 19.475], [10.27, 10.104, 23.951], [6.977, 4.524, 14.832], [6.832, 1.211, 18.671], [3.726, 1.362, 24.32], [5.178, 8.362, 20.818], [7.603, 1.356, 22.851], [3.282, 10.053, 18.705], [3.767, 6.605, 22.365], [3.172, 0.402, 16.52], [8.982, 8.357, 24.325], [7.577, 1.897, 16.741], [5.127, 4.726, 20.118], [3.723, 4.859, 24.326], [6.165, 4.855, 24.375], [3.761, 3.112, 22.365], [6.838, 4.836, 19.019], [5.02, 6.606, 23.951], [1.504, 4.946, 18.762], [2.355, 4.857, 22.849], [3.812, 3.047, 20.28], [9.16, 6.631, 20.276], [4.75, 6.789, 17.2], [6.486, 3.106, 22.562], [10.273, 6.606, 23.946], [4.234, 8.747, 16.966], [10.188, 8.386, 20.019], [7.703, 1.104, 20.602], [7.605, 8.331, 20.486], [9.012, 3.105, 22.368], [4.101, 6.606, 20.328], [9.876, 9.878, 16.55], [7.603, 4.856, 22.851], [4.382, -0.198, 20.395], [9.015, 10.104, 22.367], [0.916, 4.856, 24.372], [6.061, 9.743, 19.185], [8.997, 10.148, 20.212], [0.916, 1.355, 24.378], [6.172, 8.357, 24.376], [6.489, 10.105, 22.559], [5.016, 3.106, 23.949], [0.889, 9.328, 17.582], [8.911, 8.111, 16.802], [6.491, 6.607, 22.564], [5.023, 10.104, 23.949], [1.239, 10.106, 22.563], [3.766, 10.103, 22.368], [2.609, 8.284, 20.668], [9.016, 6.607, 22.365], [0.172, 3.48, 18.395], [2.358, 8.357, 22.851], [2.352, 1.356, 22.852], [5.253, 1.63, 20.028], [5.151, 2.059, 17.47], [1.242, 6.608, 22.557], [10.225, 3.656, 14.043], [10.266, 3.105, 23.951], [7.837, 3.117, 18.783], [7.608, 8.356, 22.852], [0.923, 8.354, 24.374], [2.845, 1.29, 20.75], [5.889, 7.164, 18.993], [4.511, 6.493, 15.315], [3.256, 6.306, 18.438], [6.262, 8.421, 19.842], [2.646, 5.113, 14.18], [8.592, 4.731, 14.029], [10.18, 1.402, 16.462], [6.469, 1.686, 14.338], [8.543, 0.054, 18.26], [0.667, 6.13, 17.233], [9.254, 6.364, 14.727], [5.549, 9.451, 11.179], [3.578, 9.845, 17.337], [2.915, 3.277, 18.397], [9.077, 4.298, 16.222], [1.571, 3.534, 13.903], [9.44, 6.356, 16.689], [3.274, 2.287, 16.721], [1.382, 4.409, 12.105], [6.106, 10.017, 12.888], [1.954, 1.747, 13.339], [1.771, 3.093, 15.815], [8.465, 5.994, 18.347], [0.265, 0.438, 19.984], [4.219, 3.002, 15.288], [9.314, 2.778, 17.337]]}, "run_times": ["melt and quench of 2 cells with the learned potential PET-MAD, 64 runs (170 atoms): 2,229 to 7,857 s each on 4 vCPUs (AMD EPYC, Intel Xeon).", "r²SCAN relaxation, 128 runs (170 atoms): 117 to 1,176 s each on 16 vCPUs (AMD EPYC, Intel Xeon).", "HSE06 single point, 4 runs (170 atoms): 427 to 1,407 s each on 16 vCPUs (AMD EPYC, Intel Xeon)."]}